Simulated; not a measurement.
{"formula": "C6H14Ge3N2O6", "space_group": "P2_12_12", "property": "Bader charges", "method": {"name": "r²SCAN+rVV10, with Bader's analysis of the density", "program": "our DFT code", "known_error": "In our tests on over 100 crystals, our DFT code's and VASP's mean charges of an element differed by 0.01 e in the median, and by about 0.3 e at most, in perchlorates, where our DFT code's match a calculation with all the electrons."}, "notes": ["Sites are numbered by element in the order of the structure's list, and are given only where an element's atoms differ by 0.05 e or more.", "A Bader charge is not an oxidation state: in a salt it's usually smaller, and in an alloy it also counts how the atoms share the space.", "Our own script averages the atoms' charges, and gives any maximum of the density on a bond between two like atoms of a non-metal or metalloid to those atoms.", "The remaining notes are on the crystal's structure and ground state.", "The gap in r²SCAN+rVV10 is typically 20 to 30% too narrow, by our tests."], "values": {"mean_charges_e": {"N": -1.18, "H": 0.13, "Ge": 2.51, "C": 0.13, "O": -1.3}, "charges_of_unlike_sites_e": {"H1": -0.01, "H2": 0.44, "H3": 0.0, "H4": 0.46, "H5": -0.01, "H6": -0.01, "H7": 0.03, "C1": 0.02, "C2": 0.37, "C3": 0.01}, "mean_basin_volumes_Å3": {"N": 11.4, "H": 5.8, "Ge": 7.2, "C": 7.6, "O": 15.5}}, "structure": {"cell": {"a": 5.304, "b": 7.359, "c": 14.632}, "sites": [["N", "4c", 0.1872, 0.1342, 0.2166], ["H", "4c", 0.0592, 0.2689, 0.3855], ["H", "4c", 0.126, 0.2657, 0.2167], ["H", "4c", 0.1231, 0.7012, 0.6136], ["H", "4c", 0.1265, 0.6354, 0.8021], ["H", "4c", 0.165, 0.121, 0.5349], ["H", "4c", 0.2305, 0.4268, 0.5229], ["H", "4c", 0.2618, 0.9175, 0.3017], ["Ge", "2a", 0, 0, 0.1112], ["Ge", "4c", 0.2358, 0.1208, 0.9168], ["C", "4c", 0.1335, 0.0387, 0.4737], ["C", "4c", 0.1366, 0.0361, 0.3019], ["C", "4c", 0.1835, 0.1495, 0.3874], ["O", "2a", 0, 0, 0.8579], ["O", "2b", 0, 0.5, 0.1227], ["O", "4c", 0.1764, 0.1442, 0.0326], ["O", "4c", 0.2417, 0.3339, 0.866]], "relaxed_in": "r²SCAN+rVV10", "starting_structure": "a measured one from the Crystallography Open Database"}, "ground_state": {"method": "r²SCAN+rVV10", "program": "our DFT code", "energy_above_hull_meV_per_atom": 62, "magnetic_order": "none"}, "notes_on_the_results": {"notes": ["The basins leave out 7% of the cell, where the density is under 0.001 electrons per bohr³."]}, "run_times": {"this_property": ["Our DFT code, r²SCAN+rVV10 single point with Bader charges (62 atoms, 64 k-points): 38 s on 16 vCPUs (AMD EPYC)."]}}